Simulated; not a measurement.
{"formula": "C12H10Li2N4O10", "space_group": "P2_1/m", "property": "electric field gradients and quadrupole couplings", "method": {"name": "r²SCAN+rVV10", "program": "dft", "known_error": "In our tests on 74 crystals, 83 quadrupole couplings of various elements lay typically 10% from the measured ones, and within 25% four times in five, though small ones can be far off."}, "notes": ["The gradients are for atoms at rest. Vzz is the tensor's principal value of largest size. A coupling is the size of eQVzz/h, for the isotope's tabulated quadrupole moment Q (Stone, IAEA, INDC(NDS)-0833, 2021). A site's number counts its element's sites in the structure's order.", "Our tests had no ²H, and no ¹⁴N in a molecule. Where water or a CH₃, NH₃ or NH₄ group turns, a measured coupling is an average, and can be far smaller.", "The remaining notes are on the crystal's structure and ground state.", "The gap in r²SCAN+rVV10 is typically 20 to 30% too narrow, by our tests."], "caution": "Some of these results are doubtful; see the notes after them.", "values": {"sites": {"Li": {"Vzz_1e21_V_per_m2": -0.138, "asymmetry": 0.72, "isotope": "7Li", "quadrupole_coupling_size_MHz": 0.134, "highest_NQR_line_MHz": 0.072}, "C1": {"Vzz_1e21_V_per_m2": 3.45, "asymmetry": 0.51}, "C2": {"Vzz_1e21_V_per_m2": 2.49, "asymmetry": 0.6}, "C3": {"Vzz_1e21_V_per_m2": 3.84, "asymmetry": 0.59}, "O1": {"Vzz_1e21_V_per_m2": -12.5, "asymmetry": 0.93, "isotope": "17O", "quadrupole_coupling_size_MHz": 7.73, "highest_NQR_line_MHz": 2.07}, "O2": {"Vzz_1e21_V_per_m2": 11.2, "asymmetry": 0.55, "isotope": "17O", "quadrupole_coupling_size_MHz": 6.91, "highest_NQR_line_MHz": 1.97}, "O3": {"Vzz_1e21_V_per_m2": -14.2, "asymmetry": 0.22, "isotope": "17O", "quadrupole_coupling_size_MHz": 8.8, "highest_NQR_line_MHz": 2.62}, "N1": {"Vzz_1e21_V_per_m2": -10.3, "asymmetry": 0.48, "Vzz_axis": "at 60° to its shortest bond (to C)", "isotope": "14N", "quadrupole_coupling_size_MHz": 5.11, "highest_NQR_line_MHz": 4.44}, "N2": {"Vzz_1e21_V_per_m2": -10.9, "asymmetry": 0.46, "Vzz_axis": "at 59° to its shortest bond (to C)", "isotope": "14N", "quadrupole_coupling_size_MHz": 5.37, "highest_NQR_line_MHz": 4.65}, "H1": {"Vzz_1e21_V_per_m2": 0.42, "asymmetry": 0.56, "isotope": "2H", "quadrupole_coupling_size_MHz": 0.029, "highest_NQR_line_MHz": 0.026}, "H2": {"Vzz_1e21_V_per_m2": 3.53, "asymmetry": 0.09, "isotope": "2H", "quadrupole_coupling_size_MHz": 0.244, "highest_NQR_line_MHz": 0.188}, "H3": {"Vzz_1e21_V_per_m2": 2.79, "asymmetry": 0.05, "isotope": "2H", "quadrupole_coupling_size_MHz": 0.193, "highest_NQR_line_MHz": 0.147}}}, "structure": {"cell": {"a": 3.428, "b": 12.061, "c": 8.392, "beta": 100.73}, "sites": [["Li", "2e", 0.1343, 0.25, -0.0014], ["C", "4f", 0.1984, 0.0529, 0.7869], ["C", "4f", 0.2587, 0.1552, 0.6918], ["C", "4f", 0.3526, 0.1554, 0.5372], ["O", "2e", 0.6948, 0.25, 0.1205], ["O", "4f", 0.0921, 0.0762, 0.9231], ["O", "4f", 0.2468, 0.5398, 0.7325], ["N", "2e", 0.2122, 0.25, 0.766], ["N", "2e", 0.3996, 0.25, 0.4606], ["H", "2a", 0, 0, 0], ["H", "4f", 0.2774, 0.6845, 0.8095], ["H", "4f", 0.3901, 0.0796, 0.4728]], "relaxed_in": "r²SCAN+rVV10", "starting_structure": "a measured one from the Crystallography Open Database"}, "ground_state": {"method": "r²SCAN+rVV10", "program": "dft", "energy_above_hull_meV_per_atom": 178, "magnetic_order": "none"}, "notes_on_the_results": {"notes": ["By Löwdin's projections, N1's p orbital along the axis of Vzz holds 1.62 electrons, and the two across it 1.14 each on average; N2's p orbital along the axis of Vzz holds 1.63 electrons, and the two across it 1.11 each on average. These counts move charge from anions to cations, so they compare only between sites with like neighbours, and to about 0.03 electron. In our tests such counts followed large changes of a gradient, but not always those of about 10%.", "Where the asymmetry is near 1, Vzz's sign and axis say little.", "The remaining notes are on the crystal's structure and ground state.", "Its volume ends 7% smaller than in the measured structure from which it began. The calculation leaves out thermal and zero-point expansion."]}, "run_times": {"this_property": ["r²SCAN+rVV10 single point with electric field gradients (38 atoms, 132 k-points): 16 s on 16 vCPUs (AMD EPYC).", "r²SCAN+rVV10 single point (38 atoms, 132 k-points): 15 s on 16 vCPUs (AMD EPYC).", "Together these used 8.3 vCPU-minutes."]}}